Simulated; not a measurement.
{"formula": "La3CoGe2", "space_group": "Pnma", "property": "electric field gradients and quadrupole couplings", "method": {"name": "r²SCAN", "program": "dft", "known_error": "In our tests on 74 crystals, none a known magnet or with a U, 83 quadrupole couplings lay typically 10% from the measured ones, but small ones can be far off, and in four salts with nearly degenerate d orbitals Fe's Mössbauer splittings were mostly 1.6 to 3 times too large."}, "notes": ["The gradients are for atoms at rest. Vzz is the tensor's principal value of largest size. A coupling is the size of eQVzz/h, for the isotope's tabulated quadrupole moment Q (Stone, IAEA, INDC(NDS)-0833, 2021). A site's number counts its element's sites in the structure's order.", "The gradients are those of the magnetic state, whose order, uneven filling of the orbitals or slight distortion can give a site a gradient or an asymmetry that the structure's symmetry forbids. Where it makes a site's atoms differ, the largest is given. An NQR line leaves out the hyperfine field of that order, which would split it.", "The remaining notes are on the crystal's structure and ground state.", "r²SCAN puts the magnetic metals Cr, Fe and Co too low in energy beside many of their compounds, so one that has been made can seem unstable, most of all where that element is among its competing phases.", "r²SCAN can give a metal moments that are too large, or that the real one lacks, and can choose the wrong order."], "caution": "The crystal's structure or ground state is in some doubt; see the notes after the results.", "values": {"sites": {"La1": {"Vzz_1e21_V_per_m2": 7.06, "asymmetry": 0.34, "isotope": "139La", "quadrupole_coupling_size_MHz": 35.2, "highest_NQR_line_MHz": 7.45}, "La2": {"Vzz_1e21_V_per_m2": -8.29, "asymmetry": 0.16, "isotope": "139La", "quadrupole_coupling_size_MHz": 41.3, "highest_NQR_line_MHz": 8.82}, "La3": {"Vzz_1e21_V_per_m2": 16.1, "asymmetry": 0.12, "isotope": "139La", "quadrupole_coupling_size_MHz": 80.1, "highest_NQR_line_MHz": 17.1}, "Co": {"Vzz_1e21_V_per_m2": 7.81, "asymmetry": 0.08, "Vzz_axis": "at 78° to its shortest bond (to Ge)", "isotope": "59Co", "quadrupole_coupling_size_MHz": 79.3, "highest_NQR_line_MHz": 17.0}, "Ge1": {"Vzz_1e21_V_per_m2": 3.33, "asymmetry": 0.58, "isotope": "73Ge", "quadrupole_coupling_size_MHz": 15.8, "highest_NQR_line_MHz": 2.56}, "Ge2": {"Vzz_1e21_V_per_m2": 2.45, "asymmetry": 0.28, "isotope": "73Ge", "quadrupole_coupling_size_MHz": 11.6, "highest_NQR_line_MHz": 1.93}}}, "structure": {"cell": {"a": 12.225, "b": 4.359, "c": 11.809}, "sites": [["La", "4c", 0.0569, 0.25, 0.1304], ["La", "4c", 0.2224, 0.25, 0.7995], ["La", "4c", 0.3809, 0.25, 0.057], ["Co", "4c", 0.133, 0.25, 0.37], ["Ge", "4c", 0.3027, 0.25, 0.4927], ["Ge", "4c", 0.4751, 0.25, 0.8162]], "relaxed_in": "r²SCAN", "starting_structure": "a calculated one from the Alexandria database"}, "ground_state": {"method": "r²SCAN", "program": "dft", "energy_above_hull_meV_per_atom": 62, "magnetic_order": "ferrimagnetic", "kind_of_order_is_decided_in_this_method": false}, "notes_on_the_results": {"notes": ["Among the atoms of Co, Vzz lies along 2 different directions.", "By Löwdin's projections, Co's d orbitals hold 7.84 electrons, and dxy + dx²−y² − (dxz + dyz)/2 − dz² is −0.06, with z along the axis of Vzz. These counts move charge from anions to cations, so they compare only between sites with like neighbours, and to about 0.03 electron. A positive imbalance makes Vzz more positive, but uneven p orbitals, which aren't counted, often outweigh it.", "At La1, La2, La3, Ge1 and Ge2, a coarser mesh of k-points may change the gradient by up to a quarter, or by 0.04 × 10²¹ V/m² where it is small.", "The remaining notes are on the crystal's structure and ground state.", "The magnetic order is undecided, since the lowest states are too close to rank with confidence."]}, "run_times": {"this_property": ["r²SCAN single point with electric field gradients, 2 runs (24 atoms, spin-polarised): 3.5 min (144 k-points) and 8.3 min (320 k-points) on 16 vCPUs (Intel Xeon).", "r²SCAN single point (24 atoms, 160 k-points, spin-polarised): 3.4 min on 16 vCPUs (AMD EPYC).", "Together these used 4.0 vCPU-hours."]}}